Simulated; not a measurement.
{"formula": "MoAl12", "space_group": "Im-3", "property": "core-level shift in X-ray photoemission", "of": {"line": "Al 2p", "reference": "aluminium, in space group 225"}, "method": {"name": "r²SCAN without spin–orbit coupling, with a core electron lifted to the Fermi level on one atom in a supercell of 52 atoms, and the valence electrons relaxed (ΔSCF). Our own script subtracts the reference crystal's result", "program": "VASP 6.6.1", "known_error": "In our tests on 43 lines of metals it missed the measured shifts by 0.3 eV on average, and Pd's and Pt's in intermetallics were about 0.6 too high."}, "notes": ["A positive shift is a higher binding energy than the reference's. The initial-state part is from the level's depth in the ground state, and the screening part is positive where the hole is screened less well than in the reference. Satellites, vibrations and surfaces are left out.", "The level's depth is from the crystal's own cell, and the screening part from two runs of the supercell with the same settings, with the hole and without. There the hole's atom is a species of its own, and the others may have softer PAW files.", "The reference was calculated at its measured structure."], "structure": {"cell": {"a": 7.536}, "sites": [["Mo", "2a", 0, 0, 0], ["Al", "24g", 0, 0.1868, 0.3073]], "relaxed_in": "r²SCAN", "starting_structure": "a calculated one from the Materials Project"}, "values": {"binding_energy_from_the_fermi_level_eV": 72.2, "binding_energy_shift_eV": -0.5, "initial_state_part_eV": -0.54, "screening_part_eV": 0.04, "counted_from": "the Fermi level", "reference_counted_from": "the Fermi level"}, "ground_state": {"method": "r²SCAN", "program": "our DFT code", "energy_above_hull_meV_per_atom": 15, "magnetic_order": "none"}, "run_times": {"this_property": ["VASP, r²SCAN ground state with its core levels, 2 runs: 12 s (1 atom, 23×23×23 k-mesh) and 74 s (13 atoms, 8×8×8 k-mesh) on 16 vCPUs (AMD EPYC).", "VASP, r²SCAN ΔSCF core-level binding energy from a ground state and a core-hole run, 2 runs: 77 s (27 atoms, 4×4×4 k-mesh) and 4.5 min (52 atoms, 3×3×3 k-mesh) on 16 vCPUs (AMD EPYC).", "Together these used 1.9 vCPU-hours.", "Its runs, timed or not, include those on its reference."]}}